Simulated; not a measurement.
{"series": "A free film of polar orthorhombic (Pca2₁) HfO2 with (111) faces, 5 layers of cations thick, with 1 × (OH⁻ added on the polarisation's positive face and H⁺ added on its negative one) in the cell", "what_changes": "the strain", "about": "These values are gathered from the members' own records, and the series may have further members that aren't given here. A pair of members is compared in the methods that have both. The methods disagree on it if two put it in opposite orders, each by more than any stated margin, and it's otherwise too close to tell if one is within that margin. Signs are counted likewise. A percentage is null where the mean size is within the margin. Agreement between methods doesn't show that they're right.", "quantities": [{"quantity": "the mean surface energy of its two faces, against free H2O at 0 K, in J/m²", "methods_and_checks": ["Single points, in VASP unless another code is named, on r²SCAN+rVV10 structures that the learned potential PET-MAD searched, at 0 K with static nuclei. One-shot HSE06 is HSE06's energy and levels on r²SCAN+rVV10's orbitals, without self-consistency. It hasn't been checked against measurements. A search with twice the effort, from another seed, found a lower form, by over 0.02 J/m², in 3 of 34 films with an ending or moved ions that keep their phase. The largest gain was 0.09 J/m², or 8% of their mean surface energy. The records give the forms so found, but a film with no such start may have missed as much."], "members": [{"member": "at -3% biaxial strain", "r²SCAN+rVV10": 1.087, "r²SCAN": 0.854, "PBEsol": 0.8, "LDA": 0.976, "one-shot HSE06": 0.767}, {"member": "at -1.5% biaxial strain", "r²SCAN+rVV10": 1.19, "r²SCAN": 0.962, "PBEsol": 0.904, "LDA": 1.078, "one-shot HSE06": 0.874}, {"member": "at its crystal's own lattice", "r²SCAN+rVV10": 1.283, "r²SCAN": 1.061, "PBEsol": 0.999, "LDA": 1.17, "one-shot HSE06": 0.973}, {"member": "at +1.5% biaxial strain", "r²SCAN+rVV10": 1.368, "r²SCAN": 1.151, "PBEsol": 1.079, "LDA": 1.24, "one-shot HSE06": 1.064}, {"member": "at +3% biaxial strain", "r²SCAN+rVV10": 1.411, "r²SCAN": 1.198, "PBEsol": 1.123, "LDA": 1.283, "one-shot HSE06": 1.108}, {"member": "with its lattice free", "r²SCAN+rVV10": 1.209, "r²SCAN": 1.01, "PBEsol": 0.93, "LDA": 1.035, "one-shot HSE06": 0.919}], "agreement": {"margin": 0.02, "all methods": {"on_each_member's_sign": {"agree": 6, "disagree": 0}, "on_each_pair's_order": {"agree": 14, "disagree": 1}}, "r²SCAN against r²SCAN+rVV10": {"on_each_member's_sign": {"agree": 6, "disagree": 0}, "on_each_pair's_order": {"agree": 14, "disagree": 0, "too_close_to_tell": 1}, "mean_difference": -0.219, "mean_absolute_difference_as_percent_of_the_mean_size": 17.4, "mean_absolute_difference_in_changes_between_members_as_percent_of_their_mean_size": 9.9}, "PBEsol against r²SCAN+rVV10": {"on_each_member's_sign": {"agree": 6, "disagree": 0}, "on_each_pair's_order": {"agree": 14, "disagree": 0, "too_close_to_tell": 1}, "mean_difference": -0.286, "mean_absolute_difference_as_percent_of_the_mean_size": 22.7, "mean_absolute_difference_in_changes_between_members_as_percent_of_their_mean_size": 2.8}, "LDA against r²SCAN+rVV10": {"on_each_member's_sign": {"agree": 6, "disagree": 0}, "on_each_pair's_order": {"agree": 14, "disagree": 0, "too_close_to_tell": 1}, "mean_difference": -0.128, "mean_absolute_difference_as_percent_of_the_mean_size": 10.1, "mean_absolute_difference_in_changes_between_members_as_percent_of_their_mean_size": 17.0}, "one-shot HSE06 against r²SCAN+rVV10": {"on_each_member's_sign": {"agree": 6, "disagree": 0}, "on_each_pair's_order": {"agree": 14, "disagree": 0, "too_close_to_tell": 1}, "mean_difference": -0.307, "mean_absolute_difference_as_percent_of_the_mean_size": 24.4, "mean_absolute_difference_in_changes_between_members_as_percent_of_their_mean_size": 8.8}}}, {"quantity": "the film's energy over the compound's usual crystal, against free H2O at 0 K, in meV per cation", "methods_and_checks": ["Single points, in VASP unless another code is named, on r²SCAN+rVV10 structures that the learned potential PET-MAD searched, at 0 K with static nuclei. One-shot HSE06 is HSE06's energy and levels on r²SCAN+rVV10's orbitals, without self-consistency. It hasn't been checked against measurements. A search with twice the effort, from another seed, found a lower form, by over 0.02 J/m², in 3 of 34 films with an ending or moved ions that keep their phase. The largest gain was 0.09 J/m², or 8% of their mean surface energy. The records give the forms so found, but a film with no such start may have missed as much."], "members": [{"member": "at -3% biaxial strain", "r²SCAN+rVV10": 418.9, "r²SCAN": 386.9, "PBEsol": 354.3, "LDA": 349.1, "one-shot HSE06": 366.4}, {"member": "at -1.5% biaxial strain", "r²SCAN+rVV10": 389.3, "r²SCAN": 350.4, "PBEsol": 325.9, "LDA": 341.9, "one-shot HSE06": 332.9}, {"member": "at its crystal's own lattice", "r²SCAN+rVV10": 404.6, "r²SCAN": 359.1, "PBEsol": 340.1, "LDA": 376.5, "one-shot HSE06": 344.5}, {"member": "at +1.5% biaxial strain", "r²SCAN+rVV10": 458.2, "r²SCAN": 406.2, "PBEsol": 388.5, "LDA": 442.5, "one-shot HSE06": 393.8}, {"member": "at +3% biaxial strain", "r²SCAN+rVV10": 532.3, "r²SCAN": 473.1, "PBEsol": 457.1, "LDA": 529.2, "one-shot HSE06": 460.0}, {"member": "with its lattice free", "r²SCAN+rVV10": 383.8, "r²SCAN": 344.8, "PBEsol": 320.7, "LDA": 338.7, "one-shot HSE06": 329.5}], "agreement": {"margin": 3.0, "all methods": {"on_each_member's_sign": {"agree": 6, "disagree": 0}, "on_each_pair's_order": {"agree": 14, "disagree": 1}}, "r²SCAN against r²SCAN+rVV10": {"on_each_member's_sign": {"agree": 6, "disagree": 0}, "on_each_pair's_order": {"agree": 15, "disagree": 0}, "mean_difference": -44.4, "mean_absolute_difference_as_percent_of_the_mean_size": 10.3, "mean_absolute_difference_in_changes_between_members_as_percent_of_their_mean_size": 18.9}, "PBEsol against r²SCAN+rVV10": {"on_each_member's_sign": {"agree": 6, "disagree": 0}, "on_each_pair's_order": {"agree": 15, "disagree": 0}, "mean_difference": -66.7, "mean_absolute_difference_as_percent_of_the_mean_size": 15.5, "mean_absolute_difference_in_changes_between_members_as_percent_of_their_mean_size": 8.3}, "LDA against r²SCAN+rVV10": {"on_each_member's_sign": {"agree": 6, "disagree": 0}, "on_each_pair's_order": {"agree": 14, "disagree": 1}, "mean_difference": -34.9, "mean_absolute_difference_as_percent_of_the_mean_size": 8.1, "mean_absolute_difference_in_changes_between_members_as_percent_of_their_mean_size": 46.2}, "one-shot HSE06 against r²SCAN+rVV10": {"on_each_member's_sign": {"agree": 6, "disagree": 0}, "on_each_pair's_order": {"agree": 15, "disagree": 0}, "mean_difference": -60.0, "mean_absolute_difference_as_percent_of_the_mean_size": 13.9, "mean_absolute_difference_in_changes_between_members_as_percent_of_their_mean_size": 13.8}}}, {"quantity": "the film's gap, in eV", "methods_and_checks": ["Single points, in VASP unless another code is named, on r²SCAN+rVV10 structures that the learned potential PET-MAD searched, at 0 K with static nuclei. One-shot HSE06 is HSE06's energy and levels on r²SCAN+rVV10's orbitals, without self-consistency. The crystals' ionisation energies in HSE06, one-shot or self-consistent, against 9 from photoemission on oxides and GaN: 7% off on average (our mark is 10%), and 3 are too large in size; the changes between them are 71% off (mark 50%), and 24 of 27 go the right way. This missed our marks. A search with twice the effort, from another seed, found a lower form, by over 0.02 J/m², in 3 of 34 films with an ending or moved ions that keep their phase. The largest gain was 0.09 J/m², or 8% of their mean surface energy. The records give the forms so found, but a film with no such start may have missed as much. With hydrogen on the faces, the levels depend on which of several nearly tied arrangements is lowest. In 33 of our first 94 watered films with several forms, those within 0.1 eV of each other differed by over 0.5 eV in the vacuum's step, and by up to 1.9 eV, or 30% of an ionisation energy. One-shot gaps are wider than self-consistent ones by 10% in TiO2, 32% in CeO2, and within 5% of them in our other compounds that had both."], "members": [{"member": "at -3% biaxial strain", "r²SCAN+rVV10": 4.67, "one-shot HSE06": 5.9}, {"member": "at -1.5% biaxial strain", "r²SCAN+rVV10": 4.55, "one-shot HSE06": 5.78}, {"member": "at its crystal's own lattice", "r²SCAN+rVV10": 4.45, "one-shot HSE06": 5.69}, {"member": "at +1.5% biaxial strain", "r²SCAN+rVV10": 4.55, "one-shot HSE06": 5.74}, {"member": "at +3% biaxial strain", "r²SCAN+rVV10": 4.55, "one-shot HSE06": 5.7}, {"member": "with its lattice free", "r²SCAN+rVV10": 4.66, "one-shot HSE06": 5.89}], "agreement": {"margin": 0.05, "one-shot HSE06 against r²SCAN+rVV10": {"on_each_member's_sign": {"agree": 6, "disagree": 0}, "on_each_pair's_order": {"agree": 9, "disagree": 0, "too_close_to_tell": 6}, "mean_difference": 1.21, "mean_absolute_difference_as_percent_of_the_mean_size": 26.5, "mean_absolute_difference_in_changes_between_members_as_percent_of_their_mean_size": 39.9}}}, {"quantity": "the crystal's ionisation energy through the film's faces, as their mean, in eV", "methods_and_checks": ["Single points, in VASP unless another code is named, on r²SCAN+rVV10 structures that the learned potential PET-MAD searched, at 0 K with static nuclei. One-shot HSE06 is HSE06's energy and levels on r²SCAN+rVV10's orbitals, without self-consistency. The crystals' ionisation energies in HSE06, one-shot or self-consistent, against 9 from photoemission on oxides and GaN: 7% off on average (our mark is 10%), and 3 are too large in size; the changes between them are 71% off (mark 50%), and 24 of 27 go the right way. This missed our marks. A search with twice the effort, from another seed, found a lower form, by over 0.02 J/m², in 3 of 34 films with an ending or moved ions that keep their phase. The largest gain was 0.09 J/m², or 8% of their mean surface energy. The records give the forms so found, but a film with no such start may have missed as much. With hydrogen on the faces, the levels depend on which of several nearly tied arrangements is lowest. In 33 of our first 94 watered films with several forms, those within 0.1 eV of each other differed by over 0.5 eV in the vacuum's step, and by up to 1.9 eV, or 30% of an ionisation energy. One-shot gaps are wider than self-consistent ones by 10% in TiO2, 32% in CeO2, and within 5% of them in our other compounds that had both."], "members": [{"member": "at -3% biaxial strain", "r²SCAN+rVV10": 6.75, "one-shot HSE06": 7.49}, {"member": "at -1.5% biaxial strain", "r²SCAN+rVV10": 6.81, "one-shot HSE06": 7.56}, {"member": "at its crystal's own lattice", "r²SCAN+rVV10": 6.76, "one-shot HSE06": 7.52}, {"member": "at +1.5% biaxial strain", "r²SCAN+rVV10": 6.7, "one-shot HSE06": 7.45}, {"member": "at +3% biaxial strain", "r²SCAN+rVV10": 6.67, "one-shot HSE06": 7.42}, {"member": "with its lattice free", "r²SCAN+rVV10": 6.61, "one-shot HSE06": 7.36}], "agreement": {"margin": 0.05, "one-shot HSE06 against r²SCAN+rVV10": {"on_each_member's_sign": {"agree": 6, "disagree": 0}, "on_each_pair's_order": {"agree": 11, "disagree": 0, "too_close_to_tell": 4}, "mean_difference": 0.75, "mean_absolute_difference_as_percent_of_the_mean_size": 11.2, "mean_absolute_difference_in_changes_between_members_as_percent_of_their_mean_size": 7.6}}}, {"quantity": "the mean surface stress, in N/m", "methods_and_checks": ["Single points, in VASP unless another code is named, on r²SCAN+rVV10 structures that the learned potential PET-MAD searched, at 0 K with static nuclei. One-shot HSE06 is HSE06's energy and levels on r²SCAN+rVV10's orbitals, without self-consistency. It hasn't been checked against measurements. A search with twice the effort, from another seed, found a lower form, by over 0.02 J/m², in 3 of 34 films with an ending or moved ions that keep their phase. The largest gain was 0.09 J/m², or 8% of their mean surface energy. The records give the forms so found, but a film with no such start may have missed as much."], "members": [{"member": "at -3% biaxial strain", "r²SCAN+rVV10": 4.71}, {"member": "at -1.5% biaxial strain", "r²SCAN+rVV10": 4.43}, {"member": "at its crystal's own lattice", "r²SCAN+rVV10": 4.26}, {"member": "at +1.5% biaxial strain", "r²SCAN+rVV10": 3.12}, {"member": "at +3% biaxial strain", "r²SCAN+rVV10": 2.68}]}, {"quantity": "the vacuum's level beside the polarisation's negative face, over that beside its positive one, in eV", "methods_and_checks": ["Single points, in VASP unless another code is named, on r²SCAN+rVV10 structures that the learned potential PET-MAD searched, at 0 K with static nuclei. One-shot HSE06 is HSE06's energy and levels on r²SCAN+rVV10's orbitals, without self-consistency. It hasn't been checked against measurements. A search with twice the effort, from another seed, found a lower form, by over 0.02 J/m², in 3 of 34 films with an ending or moved ions that keep their phase. The largest gain was 0.09 J/m², or 8% of their mean surface energy. The records give the forms so found, but a film with no such start may have missed as much. With hydrogen on the faces, the levels depend on which of several nearly tied arrangements is lowest. In 33 of our first 94 watered films with several forms, those within 0.1 eV of each other differed by over 0.5 eV in the vacuum's step, and by up to 1.9 eV, or 30% of an ionisation energy."], "members": [{"member": "at -3% biaxial strain", "r²SCAN+rVV10": -0.03, "r²SCAN": -0.03, "PBEsol": -0.05, "LDA": -0.04}, {"member": "at -1.5% biaxial strain", "r²SCAN+rVV10": -0.31, "r²SCAN": -0.31, "PBEsol": -0.3, "LDA": -0.29}, {"member": "at its crystal's own lattice", "r²SCAN+rVV10": -0.48, "r²SCAN": -0.48, "PBEsol": -0.45, "LDA": -0.44}, {"member": "at +1.5% biaxial strain", "r²SCAN+rVV10": -0.61, "r²SCAN": -0.62, "PBEsol": -0.56, "LDA": -0.54}, {"member": "at +3% biaxial strain", "r²SCAN+rVV10": -0.87, "r²SCAN": -0.88, "PBEsol": -0.8, "LDA": -0.78}, {"member": "with its lattice free", "r²SCAN+rVV10": -0.04, "r²SCAN": -0.04, "PBEsol": -0.05, "LDA": -0.04}], "agreement": {"margin": 0.05, "all methods": {"on_each_member's_sign": {"agree": 4, "disagree": 0, "too_close_to_tell": 2}, "on_each_pair's_order": {"agree": 14, "disagree": 0, "too_close_to_tell": 1}}, "r²SCAN against r²SCAN+rVV10": {"on_each_member's_sign": {"agree": 4, "disagree": 0, "too_close_to_tell": 2}, "on_each_pair's_order": {"agree": 14, "disagree": 0, "too_close_to_tell": 1}, "mean_difference": -0.00333, "mean_absolute_difference_as_percent_of_the_mean_size": 0.9, "mean_absolute_difference_in_changes_between_members_as_percent_of_their_mean_size": 1.3}, "PBEsol against r²SCAN+rVV10": {"on_each_member's_sign": {"agree": 4, "disagree": 0, "too_close_to_tell": 2}, "on_each_pair's_order": {"agree": 14, "disagree": 0, "too_close_to_tell": 1}, "mean_difference": 0.0217, "mean_absolute_difference_as_percent_of_the_mean_size": 8.1, "mean_absolute_difference_in_changes_between_members_as_percent_of_their_mean_size": 10.7}, "LDA against r²SCAN+rVV10": {"on_each_member's_sign": {"agree": 4, "disagree": 0, "too_close_to_tell": 2}, "on_each_pair's_order": {"agree": 14, "disagree": 0, "too_close_to_tell": 1}, "mean_difference": 0.035, "mean_absolute_difference_as_percent_of_the_mean_size": 9.8, "mean_absolute_difference_in_changes_between_members_as_percent_of_their_mean_size": 12.0}}}, {"quantity": "the polar shift in the film's middle, as a percentage of the crystal's", "methods_and_checks": ["Single points, in VASP unless another code is named, on r²SCAN+rVV10 structures that the learned potential PET-MAD searched, at 0 K with static nuclei. One-shot HSE06 is HSE06's energy and levels on r²SCAN+rVV10's orbitals, without self-consistency. It hasn't been checked against measurements. A search with twice the effort, from another seed, found a lower form, by over 0.02 J/m², in 3 of 34 films with an ending or moved ions that keep their phase. The largest gain was 0.09 J/m², or 8% of their mean surface energy. The records give the forms so found, but a film with no such start may have missed as much. With hydrogen on the faces, the levels depend on which of several nearly tied arrangements is lowest. In 33 of our first 94 watered films with several forms, those within 0.1 eV of each other differed by over 0.5 eV in the vacuum's step, and by up to 1.9 eV, or 30% of an ionisation energy."], "members": [{"member": "at -3% biaxial strain", "r²SCAN+rVV10": 101.0}, {"member": "at -1.5% biaxial strain", "r²SCAN+rVV10": 102.0}, {"member": "at its crystal's own lattice", "r²SCAN+rVV10": 104.0}, {"member": "at +1.5% biaxial strain", "r²SCAN+rVV10": 105.0}, {"member": "at +3% biaxial strain", "r²SCAN+rVV10": 108.0}, {"member": "with its lattice free", "r²SCAN+rVV10": 108.0}]}, {"quantity": "the energy of the change from the bare film, against free H2O at 0 K, in eV for each pair of charges", "methods_and_checks": ["Single points, in VASP unless another code is named, on r²SCAN+rVV10 structures that the learned potential PET-MAD searched, at 0 K with static nuclei. One-shot HSE06 is HSE06's energy and levels on r²SCAN+rVV10's orbitals, without self-consistency. It hasn't been checked against measurements. A search with twice the effort, from another seed, found a lower form, by over 0.02 J/m², in 3 of 34 films with an ending or moved ions that keep their phase. The largest gain was 0.09 J/m², or 8% of their mean surface energy. The records give the forms so found, but a film with no such start may have missed as much."], "members": [{"member": "at -1.5% biaxial strain", "r²SCAN+rVV10": -2.822, "r²SCAN": -2.584, "PBEsol": -2.505, "LDA": -2.996, "one-shot HSE06": -2.27}, {"member": "at its crystal's own lattice", "r²SCAN+rVV10": -2.69, "r²SCAN": -2.473, "PBEsol": -2.371, "LDA": -2.797, "one-shot HSE06": -2.154}, {"member": "at +1.5% biaxial strain", "r²SCAN+rVV10": -2.443, "r²SCAN": -2.239, "PBEsol": -2.155, "LDA": -2.57, "one-shot HSE06": -1.939}, {"member": "at +3% biaxial strain", "r²SCAN+rVV10": -2.216, "r²SCAN": -2.085, "PBEsol": -1.91, "LDA": -2.095, "one-shot HSE06": -1.792}, {"member": "with its lattice free", "r²SCAN+rVV10": -2.905, "r²SCAN": -2.64, "PBEsol": -2.581, "LDA": -3.123, "one-shot HSE06": -2.296}], "agreement": {"margin": 0.03, "all methods": {"on_each_member's_sign": {"agree": 5, "disagree": 0}, "on_each_pair's_order": {"agree": 9, "disagree": 0, "too_close_to_tell": 1}}, "r²SCAN against r²SCAN+rVV10": {"on_each_member's_sign": {"agree": 5, "disagree": 0}, "on_each_pair's_order": {"agree": 10, "disagree": 0}, "mean_difference": 0.211, "mean_absolute_difference_as_percent_of_the_mean_size": 8.1, "mean_absolute_difference_in_changes_between_members_as_percent_of_their_mean_size": 17.2}, "PBEsol against r²SCAN+rVV10": {"on_each_member's_sign": {"agree": 5, "disagree": 0}, "on_each_pair's_order": {"agree": 10, "disagree": 0}, "mean_difference": 0.311, "mean_absolute_difference_as_percent_of_the_mean_size": 11.9, "mean_absolute_difference_in_changes_between_members_as_percent_of_their_mean_size": 4.8}, "LDA against r²SCAN+rVV10": {"on_each_member's_sign": {"agree": 5, "disagree": 0}, "on_each_pair's_order": {"agree": 10, "disagree": 0}, "mean_difference": -0.101, "mean_absolute_difference_as_percent_of_the_mean_size": 5.7, "mean_absolute_difference_in_changes_between_members_as_percent_of_their_mean_size": 42.4}, "one-shot HSE06 against r²SCAN+rVV10": {"on_each_member's_sign": {"agree": 5, "disagree": 0}, "on_each_pair's_order": {"agree": 9, "disagree": 0, "too_close_to_tell": 1}, "mean_difference": 0.525, "mean_absolute_difference_as_percent_of_the_mean_size": 20.1, "mean_absolute_difference_in_changes_between_members_as_percent_of_their_mean_size": 23.8}}}]}